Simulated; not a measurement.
{"formula": "Na2YbMoO4(PO4)", "space_group": "Ibca", "property": "a calculation that gave no result", "of": {"calculation": "harmonic phonons", "settings": {"functional": "r2SCAN", "listed": true}}, "method": {"name": "harmonic phonons, for the crystal as relaxed in r²SCAN", "program": "dft"}, "notes": ["The remaining notes are on the crystal's structure and ground state.", "r²SCAN binds trivalent Yb too weakly, by about 0.6 eV for each Yb atom beyond its usual error, and divalent YbCl₂ by 0.4, in our tests against measurement. It also puts Yb's filled 4f levels too high, which narrows the gap of a compound of divalent Yb or closes it.", "Beside the open 4f shell of trivalent Ce, Eu or Yb, the gap in r²SCAN usually opens at the 4f levels, and was 4 to 8 times too narrow in our tests on five oxides.", "With spin–orbit coupling a gap in r²SCAN is usually too narrow, so it needn't be nearer the real one than the gap without.", "r²SCAN can choose the wrong magnetic order, or give one to a crystal that really has none."], "caution": "The crystal's structure or ground state is in some doubt; see the notes after the results.", "structure": {"cell": {"a": 6.806, "b": 12.002, "c": 17.918}, "sites": [["Na", "16f", 0.0085, 0.0577, 0.1535], ["Yb", "8d", 0.25, 0.3217, 0], ["Mo", "8e", 0, 0.25, 0.3231], ["P", "8d", 0.25, 0.0686, 0], ["O", "16f", 0.0422, 0.1302, 0.7694], ["O", "16f", 0.0737, 0.1487, 0.0079], ["O", "16f", 0.2116, 0.2256, 0.3797], ["O", "16f", 0.2375, 0.0078, 0.5684]], "relaxed_in": "r²SCAN", "starting_structure": "a calculated one from the Materials Project"}, "ground_state": {"method": "r²SCAN", "program": "dft", "energy_above_hull_meV_per_atom": 14, "magnetic_order": "ferromagnetic", "kind_of_order_is_decided_in_this_method": false}, "notes_on_the_results": {"notes": ["No spectrum is given, since one of its calculations didn't finish.", "The remaining notes are on the crystal's structure and ground state.", "The magnetic order is undecided, since the lowest states are too close to rank with confidence.", "The ground state's band edges weren't searched for again with spin–orbit coupling, so its gap with that may be too wide."]}, "run_times": {"this_calculation": ["r²SCAN single point, 5 runs (spin-polarised): from 15 min (52 atoms, 64 k-points) to 2.3 h (104 atoms, 32 k-points) on 16 vCPUs (Intel Xeon), summing to 4.2 h.", "r²SCAN single point (52 atoms, 64 k-points, spin-polarised): 42 min on 32 vCPUs (Intel Xeon).", "r²SCAN single point, with its SCF unconverged, 93 runs (spin-polarised): from 35 min (52 atoms, 64 k-points) to 4.8 h (104 atoms, 32 k-points) on 16 vCPUs (Intel Xeon), summing to 212 h.", "r²SCAN single point, unfinished (104 atoms, 32 k-points, spin-polarised): 5.0 h on 16 vCPUs (Intel Xeon).", "Together these used 3554 vCPU-hours."]}}